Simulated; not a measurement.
{"formula": "YScO3", "space_group": "Imma", "property": "lattice thermal conductivity", "of": {"temperature_K": 300}, "method": {"name": "harmonic phonons by finite displacements in r²SCAN", "program": "Our DFT code for the forces and phonopy 4.13 for the interpolation, with our own scripts for the force constants and sums", "known_error": "In our tests of r²SCAN, 11 of 136 crystals with a measured structure had an imaginary mode, and in 7 crystals whose lowest mode was at 20i to 73i cm⁻¹, VASP's lay within 9 cm⁻¹ of it."}, "notes": ["Wavevectors q are in the reciprocal axes of the conventional cell. After ≡ comes the shortest equivalent one.", "The remaining notes are on the crystal's structure and ground state.", "The gap in r²SCAN is typically 20 to 30% too narrow, by our tests."], "caution": "Some of these results are doubtful; see the notes after them.", "values": {"conductivity_W_per_m_K": null}, "structure": {"cell": {"a": 5.605, "b": 8.101, "c": 5.509}, "sites": [["Y", "4e", 0, 0.25, 0.4657], ["Sc", "4a", 0, 0, 0], ["O", "4e", 0, 0.25, 0.8648], ["O", "8g", 0.25, 0.0775, 0.25]], "relaxed_in": "r²SCAN", "starting_structure": "a calculated one from the Alexandria database"}, "ground_state": {"method": "r²SCAN", "program": "our DFT code", "energy_above_hull_meV_per_atom": 83, "magnetic_order": "none"}, "notes_on_the_results": {"notes": ["No conductivity was calculated, since the Boltzmann equation needs every phonon to be real.", "There are imaginary modes at 7 of the 12 wavevectors that were calculated. The lowest calculated mode is 151i cm⁻¹ at the zone-boundary point q = (0, 0, 1) ≡ (0, 1, 0). It has 60% of its kinetic energy on O and 40% on Y, and moves the atoms mostly along a. O moves furthest. So the crystal would distort at 0 K, unless zero-point motion prevents it. Heat can make such a structure stable, which harmonic phonons can't show.", "The remaining notes are on the crystal's structure and ground state.", "Another structure of this formula, one from the Materials Project in space group Pnma, lies 67 meV per atom below the crystal."]}, "run_times": {"this_property": ["Our DFT code, r²SCAN single point, 46 runs: from 9 s (10 atoms, 4×4×4 k-mesh) to 31 s (20 atoms, 32 k-points) on 4 vCPUs (AMD EPYC), summing to 17 min.", "Our DFT code, r²SCAN single point, 52 runs (40 atoms, 16 k-points): 13 to 20 s each on 16 vCPUs, summing to 13 min.", "Our DFT code, r²SCAN DFPT permittivity and Born charges with their ground state (10 atoms, 72 k-points, further k-points of its own for the field's response): 8 s on 16 vCPUs (AMD EPYC).", "phonopy, phonon spectrum and thermal properties from given force constants (10 atoms): 6 s on 4 vCPUs (AMD EPYC).", "phonopy, phonon density of states from given force constants (10 atoms): 4 s on 4 vCPUs (AMD EPYC).", "Together these used 4.8 vCPU-hours."]}}